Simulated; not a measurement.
{"formula": "PtAu5", "space_group": "C2/m", "property": "electric field gradients and quadrupole couplings", "method": {"name": "r²SCAN", "program": "dft", "known_error": "These runs use's own PAW data, which differ from the ground state's."}, "notes": ["The gradients are for atoms at rest. Vzz is the tensor's principal value of largest size. A coupling is the size of eQVzz/h, for the isotope's tabulated quadrupole moment Q (Stone, IAEA, INDC(NDS)-0833, 2021). A site's number counts its element's sites in the structure's order.", "Spin–orbit coupling is left out, which can move the gradients at and beside Pt and Au. In our tests it moved some heavy elements' by next to nothing, and Bi's in Bi₂Se₃ by over half.", "We haven't compared a gradient at Pt with measurement, so the known error doesn't cover it."], "caution": "Some of these results are doubtful; see the notes after them.", "structure": {"cell": {"a": 9.529, "b": 2.949, "c": 8.059, "beta": 114.95}, "sites": [["Pt", "2a", 0, 0, 0], ["Au", "2c", 0, 0, 0.5], ["Au", "4i", 0.3323, 0, 0.6708], ["Au", "4i", 0.3362, 0, 0.1637]], "relaxed_in": "r²SCAN", "starting_structure": "a calculated one from the Alexandria database"}, "values": {"sites": {"Pt": {"Vzz_1e21_V_per_m2": -4.29, "asymmetry": 0.25}, "Au1": {"Vzz_1e21_V_per_m2": -1.78, "asymmetry": 0.02, "Vzz_axis": "towards a neighbouring Au", "isotope": "197Au", "quadrupole_coupling_size_MHz": 23.5, "highest_NQR_line_MHz": 11.8}, "Au2": {"Vzz_1e21_V_per_m2": -3.8, "asymmetry": 0.36, "Vzz_axis": "at 32° to its shortest bond (to Pt)", "isotope": "197Au", "quadrupole_coupling_size_MHz": 50.3, "highest_NQR_line_MHz": 25.7}, "Au3": {"Vzz_1e21_V_per_m2": -4.45, "asymmetry": 0.14, "Vzz_axis": "at 36° to its shortest bond (to Pt)", "isotope": "197Au", "quadrupole_coupling_size_MHz": 58.8, "highest_NQR_line_MHz": 29.5}}}, "ground_state": {"method": "r²SCAN", "program": "dft", "energy_above_hull_meV_per_atom": 11, "magnetic_order": "none"}, "notes_on_the_results": {"notes": ["At Au1, a coarser mesh of k-points changes the gradient by 11%.", "By Löwdin's projections in the DFT code, Au1's d orbitals hold 9.78 electrons, and dxy + dx²−y² − (dxz + dyz)/2 − dz² is +0.01, with z along the axis of Vzz; Au2's d orbitals hold 9.75 electrons, and dxy + dx²−y² − (dxz + dyz)/2 − dz² is +0.01, with z along the axis of Vzz; Au3's d orbitals hold 9.75 electrons, and dxy + dx²−y² − (dxz + dyz)/2 − dz² is +0.01, with z along the axis of Vzz. These counts move charge from anions to cations, so they compare only between sites with like neighbours, and to about 0.03 electron. A positive imbalance makes Vzz more positive, but uneven p orbitals, which aren't counted, often outweigh it.", "The gradient at Pt is what is left of large parts that cancel.", "The gradient at Au1, Au2 and Au3 is less sure than the known error says. Those of linear gold(I) were 11 to 38% too small, and those of square-planar gold(III) up to 1.9 mm/s off, most of all where the measured one is near zero.", "At Pt, a coarser mesh of k-points may change the gradient by up to a quarter, or by 0.04 × 10²¹ V/m² where it is small."]}, "run_times": {"this_property": ["r²SCAN single point with electric field gradients (6 atoms, 3,780 k-points): 36 s on 16 vCPUs (Intel Xeon).", "r²SCAN single point with electric field gradients on a coarser k-mesh as a check (6 atoms, 2,100 k-points): 52 s on 4 vCPUs (Intel Xeon).", "r²SCAN single point (6 atoms, 972 k-points): 39 s on 4 vCPUs (AMD EPYC).", "Together these used 16 vCPU-minutes."]}}